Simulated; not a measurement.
{"formula": "KIBr", "space_group": "I4/mmm", "property": "spin–orbit splittings at the band edges", "method": {"name": "r²SCAN with spin–orbit coupling", "program": "dft", "known_error": "In our tests on 11 semiconductors with no atom heavier than tellurium, r²SCAN's split-off energies were typically 5% under the measured ones (in Carrier and Wei, arXiv:cond-mat/0403409), while its gaps are usually too narrow, and its spin splittings have had only one test against measurement (Sakano et al., arXiv:1205.3005)."}, "notes": ["The bands, and so the gap, were made self-consistent with spin–orbit coupling, with no atom moved.", "The crystal has an inversion, which with time reversal keeps every level twofold, so no band's spins are split.", "Coordinates of k are in the reciprocal axes of the conventional cell.", "The remaining notes are on the crystal's structure and ground state.", "The gap of a halide in r²SCAN+rVV10 is typically 25 to 35% too narrow, by our tests.", "With spin–orbit coupling a gap in r²SCAN+rVV10 is usually too narrow, so it needn't be nearer the real one than the gap without."], "structure": {"cell": {"a": 4.49, "c": 23.302}, "sites": [["K", "4e", 0, 0, 0.1623], ["I", "4e", 0, 0, 0.4399], ["Br", "4e", 0, 0, 0.3059]], "relaxed_in": "r²SCAN+rVV10", "starting_structure": "a calculated one, made by putting other elements into a structure from the Materials Project or the Crystallography Open Database and relaxing it with the learned potential PET-OMat"}, "values": {"r²SCAN_gap_without_the_coupling_eV": 1.96, "r²SCAN_gap_with_the_coupling_eV": 1.75, "valence_top_at": "zone-boundary point k = (0, 0, 1)", "conduction_bottom_at": "zone-boundary point k = (0, 0, 1)", "valence_spin_splitting_meV": 0, "valence_spin_splitting_coefficient_α_eV_Å": 0, "conduction_spin_splitting_meV": 0, "conduction_spin_splitting_coefficient_α_eV_Å": 0}, "ground_state": {"method": "r²SCAN+rVV10", "program": "dft", "energy_above_hull_meV_per_atom": 33, "magnetic_order": "none"}, "notes_on_the_results": {"notes": ["Without the coupling, neither edge is a threefold level that lies clear of the other bands, so no split-off energy is given.", "The remaining notes are on the crystal's structure and ground state.", "Another structure of this formula, one from Alexandria in space group C2/m, lies 9 meV per atom below the crystal."]}, "run_times": {"this_property": ["r²SCAN single point, 2 runs (6 atoms): 8 s (49 k-points) and 14 s (243 k-points) on 4 vCPUs (Intel Xeon).", "r²SCAN single point with band energies, 2 runs (6 atoms, 49 k-points): 19 s (bands at 51 k-points) and 20 s (bands at 35 k-points) on 4 vCPUs (Intel Xeon).", "r²SCAN+SOC single point with band energies (6 atoms, 49 k-points, with a search for the band edges over many further k-points): 11 s on 16 vCPUs (Intel Xeon).", "Together these used 7.0 vCPU-minutes."]}}